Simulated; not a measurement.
{"formula": "Zr3Mn2Pd", "space_group": "P4/mmm", "property": "magnetic moments under pressure", "method": {"name": "r²SCAN, from cells of slightly less and more volume with the shape and atoms relaxed, at 0 K", "program": "dft", "known_error": "In our tests of r²SCAN on three strongly magnetic metals, the net moment's fall with pressure was within 12% of the measured one in two of them, but three times too small in YFe₂, and in 29 crystals whose d ln m/d ln V was 1 or more, another meta-GGA found no magnetic order in half, and typically differed by a factor of two in the rest."}, "notes": ["r²SCAN can give V, Cr or Mn moments that are too large, or that the real metal lacks, and may then make it far too soft. In one test, on ten metals in which a third or more of the atoms were of those elements and had at least 1 μB, three bulk moduli were 24 to 43% below the measured ones, and the rest within 18%.", "The remaining notes are on the crystal's structure and ground state.", "r²SCAN can give a metal moments that are too large, or that the real one lacks, and can choose the wrong order.", "r²SCAN's large moments on Mn made several metals' volumes over 5% too large in our tests."], "values": {"log_moment_slope_with_log_volume": 0.97, "hydrostatic_bulk_modulus_GPa": 94.8}, "structure": {"cell": {"a": 3.177, "c": 11.171}, "sites": [["Zr", "1a", 0, 0, 0], ["Zr", "2g", 0, 0, 0.3357], ["Mn", "2h", 0.5, 0.5, 0.1712], ["Pd", "1d", 0.5, 0.5, 0.5]], "relaxed_in": "r²SCAN", "starting_structure": "a calculated one from the Alexandria database"}, "ground_state": {"method": "r²SCAN", "program": "dft", "energy_above_hull_meV_per_atom": 94, "magnetic_order": "ferrimagnetic"}, "notes_on_the_results": {"notes": ["With 2% less and more volume (steps of 0.02 in ln V), and the shape and atoms relaxed, in the same magnetic order, the pressure changes by +1.94 and −1.86 GPa, which is a bulk modulus of 94.8 GPa. Each 1% of volume changes a by 0.24% and c by 0.52%.", "The integral of the spin density's size, which is 1.71 μB per atom, changes by −2.01% when squeezed and by +1.89% when stretched, so d ln m/d ln V is 0.97. The net moment changes by −0.107 and +0.082 μB per formula unit."]}, "run_times": {"this_property": ["r²SCAN relaxation in a fixed cell, 7 runs (6 atoms, 726 k-points, spin-polarised): from 5 s (1 step) to 28 s (4 steps) on 16 vCPUs, summing to 1.7 min."]}}